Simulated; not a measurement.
{"formula": "Be2Am2SiO7", "space_group": "P-42_1m", "property": "Bader charges", "method": {"name": "r²SCAN, with Bader's analysis of the density", "program": "our DFT code", "known_error": "In our tests on over 100 crystals, our DFT code's and VASP's mean charges of an element differed by 0.01 e in the median, and by about 0.3 e at most, in perchlorates, where our DFT code's match a calculation with all the electrons."}, "notes": ["Sites are numbered by element in the order of the structure's list, and are given only where an element's atoms differ by 0.05 e or more.", "A Bader charge is not an oxidation state: in a salt it's usually smaller, and in an alloy it also counts how the atoms share the space.", "Our own script averages the atoms' charges, and gives any maximum of the density on a bond between two like atoms of a non-metal or metalloid to those atoms.", "The values leave out spin–orbit coupling.", "The remaining notes are on the crystal's structure and ground state.", "Nearly all the compounds of Am from which the hull is built are copies of like elements' compounds, so a missing competing phase is likelier than usual.", "A partly filled 5f shell has several states in r²SCAN, and a calculation can end in one that is up to 0.1 eV per atom above the lowest, with another gap and another ranking of the magnetic orders. In our tests against measurement, r²SCAN bound trivalent americium too weakly, by about 0.8 eV for each Am atom, and tetravalent by 0.4. So it can make americium divalent where it really isn't.", "The ground state's moments on americium are the spins alone, without the orbital moments that spin–orbit coupling brings. In trivalent americium, the usual kind, the orbital moment cancels the spin, so americium may really have no moment.", "r²SCAN puts the filled 5f levels of americium too high and the empty ones too low, so the real gap may be much wider than r²SCAN's, as it was by 1.5 to 2 eV in our tests of three dioxides.", "The ground state's band edges weren't searched for again with spin–orbit coupling, so its gap with that may be too wide. The ground state's two gaps alone don't show whether spin–orbit coupling has inverted the bands.", "With spin–orbit coupling a gap in r²SCAN is usually too narrow, unless the bands are inverted, so it needn't be nearer the real one than the gap without.", "r²SCAN can choose the wrong magnetic order, or give one to a crystal that really has none."], "values": {"mean_charges_e": {"Be": 1.76, "Am": 2.14, "Si": 3.32, "O": -1.59}, "charges_of_unlike_sites_e": {"O1": -1.59, "O2": -1.48, "O3": -1.64}, "mean_basin_volumes_Å3": {"Be": 1.4, "Am": 17.1, "Si": 2.7, "O": 13.6}}, "structure": {"cell": {"a": 7.437, "c": 4.89}, "sites": [["Be", "4e", 0.1359, 0.6359, 0.0362], ["Am", "4e", 0.3393, 0.8393, 0.495], ["Si", "2a", 0, 0, 0], ["O", "2c", 0, 0.5, 0.1665], ["O", "4e", 0.142, 0.642, 0.7118], ["O", "8f", 0.0792, 0.8365, 0.1886]], "relaxed_in": "r²SCAN", "starting_structure": "a guess, made by putting other elements into another crystal's structure, with its cell estimated from like compounds, by learned potentials and a fit to DFT's volumes"}, "ground_state": {"method": "r²SCAN", "program": "our DFT code", "energy_above_hull_meV_per_atom": 4, "magnetic_order": "antiferromagnetic"}, "run_times": {"this_property": ["Our DFT code, r²SCAN single point with Bader charges (48 atoms, 72 k-points, spin-polarised): 4.1 min on 16 vCPUs (Intel Xeon)."]}}